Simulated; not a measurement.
{"formula": "MnAl2", "space_group": "C2/c", "property": "magnetocrystalline anisotropy and orbital moments", "method": {"name": "r²SCAN with spin–orbit coupling, in the projected form, by second variation, summed by tetrahedra", "program": "dft", "known_error": "On 20 ferromagnetic metals in our tests, given their measured structures and orders, it had the measured easy direction for 16 and the anisotropy constant within a factor of two for 10, but another order can reverse its sign. r²SCAN has no unique form for spins that can tilt. On 60 random magnets with small cells, in the DFT code but with smearing, older PAW data and coarser k-meshes, the spin–orbit part in its multicollinear form, which we trust less, differed from the projected form's by a median of 21%, and had the other sign for 6. In the projected form, second variation came within 10% of self-consistent runs for 56 of the 58 of those that had both."}, "notes": ["These values belong to the calculated collinear order, which may well not be the real one, and another order would have others.", "In the calculated order, spins are parallel out to 2.85 Å, and opposed in all of the Mn–Mn pairs at 3.62 Å and in 3/4 at 4.69 Å. The real crystal's pattern can be another.", "An element's sites are numbered as they come in the structure.", "The remaining notes are on the crystal's structure and ground state.", "r²SCAN can give a metal moments that are too large, or that the real one lacks, and can choose the wrong order."], "structure": {"cell": {"a": 4.767, "b": 8.077, "c": 4.787, "beta": 113.13}, "sites": [["Mn", "4e", 0, 0.0962, 0.25], ["Al", "4e", 0, 0.4272, 0.25], ["Al", "4e", 0, 0.7656, 0.25]], "relaxed_in": "r²SCAN", "starting_structure": "a calculated one from the Alexandria database"}, "values": {"anisotropy_constant_MJ_per_m3": 0.023, "anisotropy_energy_meV_per_magnetic_atom": 0.006, "easy_axis": "b", "hard_axis": "[1 0 0.22]", "direction_is_clear_of_the_k_point_error": true, "orbital_moments_μB": {"spins along b": {"Mn": 0.019}, "spins along [0.19 0 1]": {"Mn": 0.018}}}, "ground_state": {"method": "r²SCAN", "program": "dft", "energy_above_hull_meV_per_atom": 32, "magnetic_order": "antiferromagnetic"}, "notes_on_the_results": {"notes": ["Spin–orbit coupling is added to the collinear state by second variation. In r²SCAN the spin moments within atomic spheres are Mn ±2.85, Al1 ±0.07 μB.", "The easiest direction is b. Spins along [0.19 0 1] cost 0.0060 meV per magnetic atom more, and along [1 0 0.22], the hardest, 0.0938. The barrier between the first two is K = 0.0227 MJ/m³, to within about 0.0041 from the k-points and how they are summed.", "In meV per magnetic atom, the energy along [0.19 0 1] less that along b is made of +0.056 from spin–orbit coupling in second variation with smearing, +0.001 from removing the smearing and −0.051 from the dipolar fields between the atoms (without a sample's shape). Half the change in each element's spin–orbit energy is Mn +0.059, Al −0.004. That splits what two elements cause together equally between them, and would add up to the first part if second order were exact.", "Orbital moments are means over a site's atoms, projected on orthogonalised (Löwdin) atomic orbitals, in second variation, and positive where parallel to the atom's spin.", "The dipolar part is summed over the spin density of the run without spin–orbit coupling. It leaves out each atom's field on itself, taking an atom to be all the points that lie nearest to it. With touching spheres as the atoms, it would be −0.050 meV per magnetic atom, in place of −0.051.", "In its projected form, r²SCAN sees the spin density only along the direction that is being tested, so a tilt of the spins away from that direction has no exchange field.", "The finest k-mesh has 2,048 points. The directions' energies are summed on it by tetrahedra, which have no smearing but converge more slowly with the k-mesh. The density, the spin and orbital moments and the elements' shares have a Gaussian smearing of 0.1 eV. The PAW data and the cutoff, of 528 eV, are the defaults of the DFT code.", "The anisotropy is for 0 K, and includes the dipolar energy. We haven't tested the orbital moments against measurements. The anisotropy belongs to the distorted crystal, and can be quite different in space group Fddd, with which the relaxation began.", "The remaining notes are on the crystal's structure and ground state.", "The crystal's relaxation began in space group Fddd with 6 atoms in the primitive cell, and didn't keep that symmetry."]}, "run_times": {"this_property": ["r²SCAN single point (12 atoms, 256 k-points, spin-polarised): 18 s on 4 vCPUs (Intel Xeon).", "NumPy and SciPy, dipolar sum over the spin density: 4 s on 4 vCPUs (Intel Xeon).", "r²SCAN single point with force-theorem magnetic anisotropy, continued from the converged state (12 atoms, 256 k-points, 2,048-point k-mesh for the non-self-consistent bands, spin-polarised): 5.5 min on 4 vCPUs (Intel Xeon).", "Together these used 23 vCPU-minutes."]}}